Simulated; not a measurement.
{"formula": "SrIn6Sn2", "space_group": "P-3m1", "property": "band gap", "method": {"name": "HSE06, without phonons or spin–orbit coupling", "program": "dft", "known_error": "In our tests HSE06 closed several narrow gaps, of up to 0.3 eV, and an optical one of 0.75 eV. A zero can also be false where the real crystal has a lower symmetry."}, "notes": ["The remaining notes are on the crystal's structure and ground state.", "r²SCAN puts grey tin, the reference for Sn, about 0.1 eV per atom too far below white tin, the metal (against the real difference in Mehl et al., arXiv:2010.07168). So a metal's formation energy can be about 0.1 eV too high for each Sn atom, as our fit to measured intermetallics also finds, with a wide scatter. That changes its energy above the hull only where elemental Sn is a competing phase."], "structure": {"cell": {"a": 5.389, "c": 9.906}, "sites": [["Sr", "1a", 0, 0, 0], ["In", "2c", 0, 0, 0.3486], ["In", "2d", "1/3", "2/3", 0.1918], ["In", "2d", "1/3", "2/3", 0.5115], ["Sn", "2d", "1/3", "2/3", 0.813]], "relaxed_in": "r²SCAN", "starting_structure": "a calculated one from the Alexandria database"}, "values": {"band_gap_eV": 0.0, "band_gap_with_spin_orbit_eV": null}, "ground_state": {"method": "r²SCAN", "program": "dft", "energy_above_hull_meV_per_atom": 58, "band_gap_eV": 0.0, "band_gap_with_spin_orbit_eV": 0.0, "magnetic_order": "none"}, "notes_on_the_results": {"notes": ["HSE06 with spin–orbit coupling wasn't run, since so plain a metal would have no gap with it either."]}, "run_times": {"this_property": ["HSE06 single point with band energies (9 atoms, 75 k-points, bands at 6 k-points): 34 s on 16 vCPUs (AMD EPYC)."]}}